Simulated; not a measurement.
{"formula": "MgCdSn2As4", "space_group": "I-4", "property": "lattice thermal conductivity", "of": {"temperature_K": 300}, "method": {"name": "the phonons' Boltzmann equation with three-phonon, four-phonon and isotope scattering, and wave-like tunnelling between branches, on forces from r²SCAN+rVV10", "program": "The DFT code, phono3py 4.13 and FourPhonon 1.3, with our own scripts for the force constants", "known_error": "In our test of r²SCAN near 300 K on 44 crystals that are bonded in three dimensions, it lay typically 13% above single crystals' measured values and 50% above polycrystals', and one in ten was off by a factor of 2."}, "notes": ["Mg and Cd are ordered here on sites with like surroundings, over which a real sample may mix them at random. The conductivity is the ordered model's. Scattering by disorder is left out, so the disordered alloy's may be several times lower, above all where it mixes unlike masses.", "The conductivity is a mean over directions, for the perfect lattice as it is at 0 K, whether or not that survives to this temperature.", "The force constants were fitted to the forces in 178 randomly displaced supercells, with Born charges found by perturbation theory with r²SCAN.", "The strongest bonds set the cubic forces' share, which says little of a loosely held atom.", "The carriers' medians are weighted by the heat that each mode carries, and that of the free path needn't be the product of the other two. These medians follow whichever modes still carry the heat, so more scattering can raise them.", "Branches are counted from the lowest at each wavevector.", "The phonons' mesh has 1,210 wavevectors, and a listed mode's share of the heat is that of all its equivalent wavevectors together. The modes nearest Γ also stand for the longer waves that the mesh misses, so their shares, and those of the lowest frequencies, depend on the mesh.", "Tunnelling between branches is in the conductivity, and is left out of the shares of the heat and of the medians.", "The grains' walls are taken to scatter every phonon. The values by axis within one grain have the bulk crystal's tunnelling.", "An element's sites are numbered in the order in which the structure lists them.", "Wavevectors q are in the reciprocal axes of the conventional cell.", "The values leave out spin–orbit coupling."], "caution": "The crystal's structure or ground state is in some doubt; see the notes after the results.", "values": {"conductivity_W_per_m_K": 7.5, "conductivity_by_axis_W_per_m_K": {"a": 7.6, "b": 7.6, "c": 7.3}, "isotopically_pure_conductivity_W_per_m_K": 7.6, "conductivity_in_100_nm_grains_W_per_m_K": 3.0, "conductivity_by_axis_within_one_100_nm_grain_W_per_m_K": {"a": 3.2, "b": 3.2, "c": 2.7}, "frequency_below_which_heat_is_carried_in_100_nm_grains_cm-1": {"50%": 44, "90%": 105}, "percent_of_heat_by_the_lowest_three_branches_in_100_nm_grains": 60, "lattice_thermal_diffusivity_mm2_per_s": 5.3, "isochoric_heat_capacity_MJ_per_m3_K": 1.41, "heat_carriers": {"median_free_path_nm": 230, "median_speed_km_per_s": 2.0, "median_lifetime_ps": 89, "percent_of_heat_capacity_that_carries_half_the_heat": 0.53}, "frequency_below_which_heat_is_carried_cm-1": {"50%": 30, "90%": 75}, "percent_of_heat_by_frequency_cm-1": {"0 to 20": 31, "20 to 30": 20, "30 to 40": 20, "40 to 50": 10, "50 to 60": 5, "60 to 70": 3, "70 to 80": 3, "80 to 90": 2, "90 to 100": 1, "over 100": 5}, "percent_of_heat_by_branch": {"1": 30, "2": 32, "3": 20, "4": 2, "5": 3, "6": 2, "7 to 24": 11}, "modes_that_carry_the_most_heat": [{"branch": 3, "at": "q = (1/11, 0, 0)", "equivalent_wavevectors": 4, "frequency_cm-1": 19, "speed_km_per_s": 3.9, "lifetime_ps": 220, "percent_of_heat": 4.7}, {"branch": 2, "at": "q = (1/11, 0, 0)", "equivalent_wavevectors": 4, "frequency_cm-1": 13, "speed_km_per_s": 2.4, "lifetime_ps": 520, "percent_of_heat": 4.5}, {"branch": 1, "at": "q = (1/11, 0, 0)", "equivalent_wavevectors": 4, "frequency_cm-1": 12, "speed_km_per_s": 2.4, "lifetime_ps": 520, "percent_of_heat": 4.4}, {"branch": 3, "at": "q = (1/11, 0, 1/5)", "equivalent_wavevectors": 8, "frequency_cm-1": 32, "speed_km_per_s": 4.0, "lifetime_ps": 88, "percent_of_heat": 3.8}, {"branch": 2, "at": "q = (1/11, 0, 1/5)", "equivalent_wavevectors": 8, "frequency_cm-1": 19, "speed_km_per_s": 2.5, "lifetime_ps": 200, "percent_of_heat": 3.3}, {"branch": 3, "at": "q = (0, 0, 1/5)", "equivalent_wavevectors": 2, "frequency_cm-1": 22, "speed_km_per_s": 3.8, "lifetime_ps": 190, "percent_of_heat": 2.4}, {"branch": 2, "at": "q = (0, 0, 1/5)", "equivalent_wavevectors": 2, "frequency_cm-1": 14, "speed_km_per_s": 2.4, "lifetime_ps": 450, "percent_of_heat": 2.3}, {"branch": 1, "at": "q = (0, 0, 1/5)", "equivalent_wavevectors": 2, "frequency_cm-1": 14, "speed_km_per_s": 2.4, "lifetime_ps": 450, "percent_of_heat": 2.3}], "heat_capacity_weighted_anharmonic_linewidth_percent_of_frequency": 0.98, "cubic_forces_at_classical_thermal_displacements_percent_of_harmonic": 18, "four_phonon_percent_of_heat_carrying_phonons_scattering": 14, "tunnelling_percent_of_conductivity": 1}, "structure": {"cell": {"a": 6.094, "c": 11.909}, "sites": [["Mg", "2a", 0, 0, 0], ["Cd", "2c", 0, 0.5, 0.25], ["Sn", "2b", 0, 0, 0.5], ["Sn", "2d", 0, 0.5, 0.75], ["As", "8g", 0.2469, 0.2521, 0.8765]], "relaxed_in": "r²SCAN+rVV10", "starting_structure": "a calculated one from the Open Quantum Materials Database"}, "ground_state": {"method": "r²SCAN+rVV10", "program": "dft", "energy_above_hull_meV_per_atom": 0, "magnetic_order": "none"}, "notes_on_the_results": {"notes": ["The conductivity would be 17% higher without four-phonon scattering, and 1% lower in the relaxation-time approximation.", "Our own correction for the longest sound waves, which phono3py's mesh samples poorly, gives 15% of the conductivity.", "By the fitted force constants, the lowest optical mode at Γ is 51 cm⁻¹, moving the atoms mostly perpendicular to c, with 40% of its kinetic energy on As, 33% on Cd and 22% on Sn (19% on Sn1); and the lowest mode of the waves that double the cell, at q = (1/2, 1/2, 0), is 38 cm⁻¹, moving the atoms mostly perpendicular to c, with 42% of its kinetic energy on Cd, 35% on As and 23% on Sn (23% on Sn2). Under 40 cm⁻¹ the fit can be off by tens of cm⁻¹, and can hide a weak instability.", "A separate calculation of its harmonic spectrum, by frozen waves, found no imaginary mode at its own wavevectors.", "The remaining notes are on the crystal's structure and ground state.", "At its size, the gap in r²SCAN+rVV10 is typically 20 to 40% too narrow, by our tests, and can be under half the real one."]}, "run_times": {"this_property": ["Drawing of randomly displaced supercells: 2 s on 4 vCPUs (AMD EPYC).", "r²SCAN+rVV10 single point, 162 runs: from 9 s (40 atoms, 6 k-points) to 33 s (40 atoms, 12 k-points) on 16 vCPUs (AMD EPYC), summing to 37 min.", "r²SCAN+rVV10 single point, 20 runs (24 atoms, 9 k-points): 17 to 24 s each on 4 vCPUs (AMD EPYC), summing to 6.9 min.", "r²SCAN DFPT permittivity and Born charges with their ground state (8 atoms, 200 k-points, further k-points of its own for the field's response): 1.8 min on 16 vCPUs (AMD EPYC).", "phono3py and FourPhonon, phonon Boltzmann transport with three-phonon scattering and randomly sampled four-phonon processes, after a fit of force constants to given forces (8 atoms, 1,210 three-phonon q-points): 2.9 min on 16 vCPUs (AMD EPYC).", "Together these used 12 vCPU-hours."]}}